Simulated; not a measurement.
{"material": "amorphous Hf₆₆Y₃₄ oxynitride with 30% N", "family": "amorphous high-κ oxides", "design": {"base": "Hf", "second": "Y", "second_percent": 34, "third": null, "third_percent": 0, "fourth": null, "fourth_percent": 0, "nitrogen": 30}, "nominal_atomic_percent": {"Hf": 25.47, "N": 18.42, "O": 42.99, "Y": 13.12}, "method": "One cell of this glass, which learned potentials quenched from the melt and DFT then relaxed. One cell's values scatter about the glass's. Springs kept the hot anions from pairing. So fast a quench leaves more disorder than a real glass has, and the composition may really crystallise or unmix. VASP then calculated the cells in r²SCAN+rVV10 at one k-point, without spin. A cell counts as relaxed if no force is over 0.15 eV/Å. A learned potential proposes how the ions follow a strain or a field, and directions in which it slides are pinned. That can leave one cell's modulus a fifth too high. The moduli are Voigt's averages, an upper bound. Neighbours are counted within 1.32 times the cation's usual distance to its three nearest anions, and their means are over the cations. The mean bond length averages each kind of bond's median. The formation energy is from the elements' crystals and molecules, whose runs had their own cutoff and k-meshes, with no correction. The electrons' responses are plain r²SCAN's. The spectrum is of independent electrons on a finer mesh, with the empty bands raised by HSE06's shift. Tauc's line is fitted where α is 30,000 to 200,000 per cm, and no gap is given where it ends well below the cells' lowest transitions. The index is at 633 nm, from ε∞ in a finite field, with that spectrum's dispersion.", "check_against_measurements": {"summary": "Against measurements on dense films and bulk glasses of oxides and oxynitrides, this method's mean error, and its root-mean-square error in a change, were: density 1% low and 5% (45 cases); Young's modulus 18% low and 21% (29 cases); index 1% high and 3% (34 cases); dielectric constant κ 3% low and 37% (76 cases); Tauc gap 13% low and 23% (31 cases, and 1 with no value). Over amorphous materials of all sorts, they were 1% high and 2% for 50 bond lengths, and 1% high and 13% for 53 coordination numbers. No formation energy or thermal conductivity was compared.", "properties": {"density": {"bar": "met", "least_change_taken_as_resolved": "12%"}, "Young's modulus": {"bar": "missed, with an error in a change of 21% (23% among films), against a bar of 11% and 64% for predicting no change", "least_change_taken_as_resolved": "26%"}, "refractive index": {"bar": "missed, with an error in a change of 4.1% among films, against a bar of 3.5% and 19% for predicting no change", "least_change_taken_as_resolved": "7%"}, "dielectric constant κ": {"bar": "missed, with an error in a change of 37% (45% among films), against a bar of 15% and 90% for predicting no change", "least_change_taken_as_resolved": "57%"}, "Tauc gap": {"bar": "missed, with an error in a change of 23%, against a bar of 9% and 39% for predicting no change", "least_change_taken_as_resolved": "26%"}, "mean bond length": {"bar": "missed, with an error in a change of 2.7% among films, against a bar of 2% and 22% for predicting no change", "least_change_taken_as_resolved": "4%"}, "mean coordination number": {"bar": "missed, with an error in a change of 13% (15% among films), against a bar of 10% and 69% for predicting no change", "least_change_taken_as_resolved": "17%"}}}, "atoms_in_the_cell": {"Hf": 26, "N": 19, "O": 43, "Y": 13}, "density_g_per_cm3": 8.272, "youngs_modulus_gpa": 158.078, "mean_coordination": 5.949, "mean_bond_length_angstrom": 2.195, "formation_energy_ev_per_atom": -3.143, "static_dielectric_constant": 18.961, "refractive_index": 2.273, "tauc_gap_ev": 3.511, "bulk_modulus_gpa": 134.142, "shear_modulus_gpa": 60.632, "electronic_dielectric_constant": 4.911, "hse06_gap_between_levels_at_gamma_ev": 3.696, "failures": [], "structure_from_the_learned_potential": {"cubic_cell_side_angstrom": 11.05, "positions_angstrom": {"Hf": [[5.577, 8.596, 1.127], [0.796, 4.777, 3.622], [7.368, 8.619, 3.784], [10.597, 1.891, 6.278], [11.01, 3.219, 9.527], [2.822, 6.723, 8.819], [10.956, 7.845, 2.896], [9.376, 10.695, 4.767], [2.587, 2.081, 1.555], [3.875, 1.11, 6.848], [4.806, 0.162, 3.592], [9.649, 4.937, 5.827], [2.14, 1.075, 9.564], [6.741, 0.009, 6.306], [10.797, 6.797, 9.075], [9.546, 5.285, 0.761], [7.703, 4.975, 9.017], [1.534, 10.583, 3.826], [8.357, 7.754, 6.806], [1.896, 4.165, 6.849], [11.018, 0.332, 1.095], [5.124, 0.312, 10.615], [4.201, 3.693, 9.331], [9.314, 2.683, 3.418], [0.837, 6.981, 5.878], [3.163, 7.79, 3.462]], "N": [[7.369, 7.054, 5.212], [0.171, 0.066, 5.492], [6.088, 4.138, 9.722], [10.044, 6.642, 7.06], [5.466, 10.608, 1.499], [2.101, 5.406, 5.22], [8.476, 9.786, 6.509], [6.817, 10.514, 4.205], [9.922, 7.114, 1.335], [0.664, 9.576, 1.969], [4.2, 1.587, 8.913], [5.374, 1.498, 5.46], [4.27, 1.847, 2.692], [0.747, 1.998, 10.969], [1.516, 8.453, 4.573], [10.916, 3.404, 4.861], [10.591, 6.246, 4.412], [1.208, 1.113, 2.63], [8.824, 1.603, 5.332]], "O": [[3.103, 0.484, 0.209], [7.638, 9.092, 1.808], [3.716, 7.615, 1.387], [4.359, 9.33, 10.365], [3.727, 4.909, 7.638], [7.248, 1.504, 7.545], [5.076, 10.25, 7.099], [10.397, 1.288, 8.315], [6.692, 7.884, 10.7], [3.203, 10.98, 5.098], [6.931, 6.918, 8.005], [10.847, 3.788, 7.355], [6.706, 10.567, 9.535], [1.35, 8.341, 7.448], [4.234, 7.745, 5.131], [10.34, 4.045, 2.204], [8.305, 4.24, 4.433], [1.494, 7.547, 10.079], [3.358, 9.732, 2.961], [2.218, 0.023, 7.748], [5.853, 7.566, 2.892], [9.586, 0.671, 2.796], [9.909, 8.615, 9.107], [1.657, 6.537, 2.536], [9.178, 10.974, 0.143], [4.911, 4.816, 2.433], [4.177, 7.729, 7.812], [2.786, 2.594, 6.007], [1.284, 5.852, 7.925], [8.043, 4.475, 7.135], [3.664, 5.641, 10.155], [6.675, 1.583, 0.03], [7.519, 2.476, 2.54], [9.416, 8.868, 3.844], [3.764, 3.325, 0.232], [1.913, 3.048, 8.734], [0.939, 10.476, 10.142], [5.605, 4.591, 5.12], [7.648, 5.049, 1.353], [8.955, 6.279, 9.956], [8.955, 3.451, 9.826], [2.311, 3.869, 2.576], [0.104, 5.052, 10.339]], "Y": [[6.098, 3.464, 0.994], [5.838, 8.728, 8.884], [3.183, 5.417, 1.187], [6.77, 5.541, 3.383], [8.767, 8.539, 0.009], [8.185, 1.214, 9.454], [5.337, 6.337, 6.377], [0.077, 10.115, 8.043], [3.975, 3.452, 4.181], [7.576, 0.347, 1.754], [7.009, 3.006, 5.886], [2.297, 9.194, 0.362], [3.114, 9.194, 6.45]]}}, "structure_relaxed_by_dft": {"cubic_cell_side_angstrom": 11.066, "positions_angstrom": {"Hf": [[5.587, 8.608, 1.125], [0.762, 4.77, 3.605], [7.378, 8.635, 3.782], [10.645, 1.89, 6.266], [11.018, 3.221, 9.524], [2.841, 6.742, 8.843], [10.976, 7.841, 2.911], [9.396, 10.717, 4.746], [2.579, 2.087, 1.552], [3.881, 1.093, 6.851], [4.816, 0.181, 3.587], [9.653, 4.937, 5.843], [2.137, 1.085, 9.565], [6.773, 0.014, 6.311], [10.828, 6.805, 9.099], [9.537, 5.272, 0.754], [7.714, 5.013, 9.035], [1.552, 10.589, 3.821], [8.397, 7.772, 6.806], [1.936, 4.175, 6.901], [11.023, 0.318, 1.07], [5.125, 0.317, 10.625], [4.213, 3.703, 9.356], [9.308, 2.69, 3.425], [0.871, 6.975, 5.89], [3.2, 7.786, 3.46]], "N": [[7.398, 7.055, 5.216], [0.175, 0.047, 5.49], [6.111, 4.14, 9.737], [10.082, 6.647, 7.087], [5.465, 10.614, 1.502], [2.091, 5.377, 5.231], [8.49, 9.807, 6.522], [6.857, 10.549, 4.192], [9.909, 7.092, 1.379], [0.656, 9.578, 1.972], [4.195, 1.584, 8.927], [5.378, 1.492, 5.443], [4.28, 1.869, 2.682], [0.75, 2.004, 10.977], [1.547, 8.456, 4.577], [10.884, 3.405, 4.839], [10.609, 6.258, 4.44], [1.193, 1.091, 2.607], [8.851, 1.604, 5.339]], "O": [[3.103, 0.489, 0.196], [7.636, 9.096, 1.809], [3.715, 7.624, 1.372], [4.386, 9.35, 10.388], [3.767, 4.924, 7.659], [7.266, 1.522, 7.544], [5.098, 10.271, 7.095], [10.456, 1.32, 8.323], [6.717, 7.917, 10.703], [3.218, 10.989, 5.1], [6.972, 6.955, 8.016], [10.899, 3.806, 7.348], [6.701, 10.624, 9.517], [1.373, 8.362, 7.454], [4.235, 7.704, 5.155], [10.344, 4.039, 2.196], [8.307, 4.251, 4.437], [1.517, 7.573, 10.096], [3.373, 9.731, 2.972], [2.229, 0.015, 7.763], [5.823, 7.604, 2.918], [9.59, 0.681, 2.798], [9.939, 8.621, 9.131], [1.656, 6.534, 2.548], [9.169, 11.012, 0.142], [4.883, 4.856, 2.457], [4.206, 7.741, 7.835], [2.768, 2.578, 6.037], [1.311, 5.878, 7.937], [8.038, 4.496, 7.146], [3.65, 5.632, 10.18], [6.659, 1.585, 0.05], [7.49, 2.472, 2.57], [9.433, 8.873, 3.852], [3.777, 3.324, 0.24], [1.93, 3.08, 8.778], [0.931, 10.504, 10.172], [5.599, 4.595, 5.125], [7.642, 5.032, 1.366], [8.972, 6.307, 9.995], [8.97, 3.484, 9.834], [2.293, 3.86, 2.576], [0.098, 5.061, 10.351]], "Y": [[6.064, 3.458, 1.034], [5.863, 8.761, 8.892], [3.158, 5.43, 1.187], [6.771, 5.553, 3.399], [8.799, 8.534, 0.025], [8.166, 1.256, 9.475], [5.368, 6.325, 6.417], [0.086, 10.124, 8.054], [3.952, 3.469, 4.2], [7.578, 0.351, 1.762], [7.015, 3.011, 5.885], [2.316, 9.227, 0.37], [3.139, 9.199, 6.449]]}}, "run_times": ["melt and quench on the learned potential PET-MAD-S 1.6 (with VASP's single points, to correct its pressure), 6 runs (96 to 101 atoms): 9,879 to 17,465 s each on 4 vCPUs (AMD EPYC).", "r²SCAN+rVV10 relaxation in VASP, 6 runs (96 to 101 atoms): 366 to 761 s each on 16 vCPUs (AMD EPYC, Intel Xeon).", "r²SCAN response to a field in VASP, 4 runs (101 atoms): 1,741 to 2,472 s each on 16 vCPUs (AMD EPYC, Intel Xeon).", "r²SCAN+rVV10 force constants in VASP, 4 runs (101 atoms): 807 to 977 s each on 16 vCPUs (AMD EPYC).", "r²SCAN+rVV10 elastic constants in VASP, 6 runs (96 to 101 atoms): 888 to 1,412 s each on 16 vCPUs (AMD EPYC, Intel Xeon).", "HSE06 levels in VASP, 4 runs (101 atoms): 336 to 464 s each on 16 vCPUs (AMD EPYC, Intel Xeon).", "r²SCAN optical spectrum in VASP, 4 runs (101 atoms): 485 to 883 s each on 16 vCPUs (AMD EPYC, Intel Xeon)."]}